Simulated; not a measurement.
{"formula": "Fe3Al2Si3O12", "space_group": "Ia-3d", "property": "relaxed structure and ground state", "method": {"name": "revPBE+D3", "program": "dft", "in_general": "The crystal is relaxed with density functional theory in a plane-wave PAW code, using revPBE+D3, with spin. That is revPBE, a GGA functional, with the D3(BJ) correction for dispersion forces. DFT starts from a learned potential's guess (PET-MAD or PET-OMat) where that lies near the starting structure, and from the starting structure too where the guess goes far. A few collinear magnetic orders are tried wherever a moment survives, and the relaxation keeps the starting symmetry unless such an order lowers it. All this is at 0 K, for perfectly ordered crystals, without zero-point energy, spin–orbit coupling or a Hubbard U."}, "caution": "Some of these results are doubtful; see the notes after them.", "structure": {"cell": {"a": 11.536}, "sites": [["Fe", "24c", 0.125, 0, 0.25], ["Al", "16a", 0, 0, 0], ["Si", "24d", 0.375, 0, 0.25], ["O", "96h", 0.034, 0.0504, 0.6525]], "relaxed_in": "revPBE+D3", "starting_structure": "a measured one from the Crystallography Open Database", "before_relaxation": {"space_group": "Ia-3d", "cell": {"a": 11.525}, "sites": [["Fe", "24c", 0.125, 0, 0.25], ["Al", "16a", 0, 0, 0], ["Si", "24d", 0.375, 0, 0.25], ["O", "96h", 0.034, 0.049, 0.6528]]}}, "values": {"volume_Å3_per_atom": 9.6, "density_g_per_cm3": 4.31, "formation_energy_eV_per_atom": -2.241, "band_gap_eV": 0.18, "least_direct_gap_eV": 0.18, "magnetic_order": "ferrimagnetic", "net_spin_moment_μB_per_formula_unit": 4.0, "largest_atomic_spin_moment_μB": 3.47}, "measured": ["Measured at 293 K: a = 11.525 Å (Physics and Chemistry of Minerals 19, 121, 1992; COD 9006109). That crystal was made under high pressure. The relaxed volume is 0.3% larger. In the measured cell, the relaxed fractional coordinates put every atom within 0.02 Å of its measured place."], "notes_on_the_results": {"notes": ["Relaxed Fe₃Al₂Si₃O₁₂: space group Ia-3d, 80 atoms in the primitive cell, 9.60 Å³ per atom, 4.31 g/cm³", "Neighbours: Fe has 8 O (4 at 2.23 and 4 at 2.36 Å). Al has 6 O at 1.89 Å [AlO₆ octahedron]. Si has 4 O at 1.64 Å [SiO₄ tetrahedron, angles 101 to 114°]. O has 1 Si at 1.64 Å, 1 Al at 1.89 Å (Si–O–Al 131°) and 2 Fe at 2.23 and 2.36 Å. The shortest Fe–Si distance is 2.88 Å, Fe–Al 3.22 Å, Al–Si 3.22 Å, Fe–Fe 3.53 Å and Si–Si 3.53 Å.", "Formation energy: −2.241 eV per atom, from ferromagnetic bcc Fe (space group Im-3m), fcc Al (space group Fm-3m), Si (space group Fd-3m) and O₂ molecules.", "D3's coefficients for Fe aren't steady in this crystal. As its lengths go from 85% to 102%, their change moves D3's energy by 108 meV per atom, by the program s-dftd3. In our tests of HSE06+D3, crystals in which it moved by over 8 meV per atom typically came out 2% larger in volume than in r²SCAN+rVV10, and others 3% smaller. So this cell and its energy may be false.", "Magnetism: undecided, since the lowest states are too close to rank with confidence. One has opposed spins and no net moment, and the results here are for another, which is ferrimagnetic, with a net moment of 4.00 μB per formula unit (μ₀M = 0.243 T). Spins are opposed in half of the Fe–Fe pairs at 3.53 Å. The moments within atomic spheres, whose radii are about 0.4 of each atom's shortest bond and so grow with it, are Fe 3.47, 3.42 and −3.42; O 0.06, 0.00 and −0.06 μB.", "This is the lowest state found from 22 collinear starts. On the structure to which parallel spins first relaxed, rougher runs with fewer k-points give the states these energies in meV per Fe, by the share of Fe–Fe pairs that are opposed: 2/3 at 3.53 Å and 2/3 at 6.45 Å, −15.4; 2/3 at 3.53 Å and half at 6.45 Å, −14.3; half at 3.53 Å and all at 6.45 Å, −14.2; 7/12 at 3.53 Å and 2/3 at 6.45 Å, −14.1; this order (half at 3.53 Å and 2/3 at 6.45 Å), −13.8; parallel, 0. With each relaxed and with the full k-points, this state lies 6.2 meV per Fe below parallel spins. The order that is lowest in the list has no final run to set against this one, so the pattern of the opposed spins is in doubt. The list leaves out further states, from −13.6 up.", "Parallel spins gain 16.5 meV per Fe by a distortion that changes the crystal's symmetry, to which an opposed order led, and the comparison allows for that.", "This order strains the crystal by up to 0.3% and shifts atoms by up to 0.08 Å, which is averaged out in the structure above.", "Band gap (revPBE+D3): 0.18 eV, direct, at N. Both edges belong to the minority spin. The valence bands are as high at H, to within 0.01 eV."], "on_the_method": {"caveats": ["The order that is lowest in the list has no final run to set against this one, so the pattern of the opposed spins is in doubt.", "D3's coefficients for Fe aren't steady in this crystal. As its lengths go from 85% to 102%, their change moves D3's energy by 108 meV per atom, by the program s-dftd3. In our tests of HSE06+D3, crystals in which it moved by over 8 meV per atom typically came out 2% larger in volume than in r²SCAN+rVV10, and others 3% smaller. So this cell and its energy may be false.", "D3's coefficients change steeply with this crystal's size, which may have given it a false cell, energy, modulus or magnetic order.", "Its ground state is ferrimagnetic by opposed spins, unequal in size or number, on sites that are all alike in the starting structure."]}}, "run_times": {"this_calculation": ["The learned potential PET-OMat, first guess at the structure, which DFT may not use (80 atoms): 12 s on 4 vCPUs (Intel Xeon).", "revPBE+D3 single point, 32 runs (spin-polarised): from 11 s to 15 min (both of those: 80 atoms, 3×3×3 k-mesh, light settings) on 16 vCPUs, summing to 54 min.", "revPBE+D3 single point (80 atoms, 3×3×3 k-mesh, light settings): 23 s on 4 vCPUs (Intel Xeon).", "revPBE+D3 relaxation, 5 runs (80 atoms, spin-polarised): from 39 s (4×4×4 k-mesh, 6 steps) to 3.5 min (3×3×3 k-mesh, 8 steps) on 16 vCPUs, summing to 10 min.", "revPBE+D3 single point with band energies, 2 runs (80 atoms, 4×4×4 k-mesh, spin-polarised): 5.0 min (bands at 54 k-points) and 18 min (bands at 51 k-points) on 16 vCPUs.", "s-dftd3, D3 dispersion energies at several volumes (80 atoms): 1 s on 4 vCPUs (AMD EPYC).", "Together these used 23 vCPU-hours."]}}